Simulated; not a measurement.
{"formula": "BaZnOTe", "space_group": "Cmcm", "property": "refractive index and optical absorption", "method": {"name": "r²SCAN+rVV10 by independent particles, moved to HSE06's gap, without excitons, local fields, phonons or spin–orbit coupling", "program": "dft", "known_error": "In our tests on 54 crystals with direct gaps over 1.2 eV, it missed the refractive index measured below the gap by 3% on average, while Abbe numbers were about a quarter too high, and absorption near the edge was often only half the measured."}, "notes": ["If p, d or f levels of Te form a band edge, spin–orbit coupling mixes them, which can brighten a weak or forbidden transition, though not one that parity forbids, and can shrink the spread between polarisations.", "The onsets share the error of HSE06's gap. In our tests on 150 semiconductors to which it gave 1 to 4 eV, HSE06 missed the measured gap by 0.3 eV on average, and was up to about 1 eV too narrow in ionic ones.", "The remaining notes are on the crystal's structure and ground state.", "The gap of an oxide of Zn, Cd, In or tetravalent Sn in r²SCAN+rVV10 is often half the real one.", "With spin–orbit coupling a gap in r²SCAN+rVV10 is usually too narrow, so it needn't be nearer the real one than the gap without."], "caution": "Some of these results are doubtful; see the notes after them.", "values": {"refractive_index_at_long_wavelengths": 2.42, "electronic_permittivity": 5.84, "refractive_index_at_589_nm": 2.57, "refractive_index_at_589_nm_by_polarisation": {"along a": 2.72, "along b": 2.54, "along c": 2.43}, "birefringence_at_long_wavelengths": 0.207, "birefringence_at_589_nm": 0.288, "abbe_number": null, "onset_of_direct_absorption_at_1_per_μm_eV": 2.81, "onset_above_band_gap_eV": 0.41, "onset_of_direct_absorption_at_10_per_μm_eV": 3.88, "direct_absorption_at_589_nm_per_μm": 0, "efficiency_of_an_ideal_solar_cell_0.5_μm_thick_by_direct_absorption_percent": 6.1}, "structure": {"cell": {"a": 4.241, "b": 13.956, "c": 6.256}, "sites": [["Ba", "4c", 0, 0.409, 0.25], ["Zn", "4c", 0, 0.0881, 0.25], ["O", "4a", 0, 0, 0], ["Te", "4c", 0, 0.6957, 0.25]], "relaxed_in": "r²SCAN+rVV10", "starting_structure": "a calculated one from the Open Quantum Materials Database"}, "ground_state": {"method": "r²SCAN+rVV10", "program": "dft", "energy_above_hull_meV_per_atom": 72, "magnetic_order": "none"}, "notes_on_the_results": {"notes": ["Every transition is moved up by 0.56 eV, which makes the least direct gap 2.55 eV, as in HSE06. The band gap in HSE06 is 2.40 eV, and without phonons nothing is absorbed between the two.", "The transition across r²SCAN+rVV10's least direct gap, at Γ, is weak: its Kane energy 2|p|²/m is 0.42 eV, as a mean over polarisations (0.00 along a, 0.00 along b and 1.3 along c). The first transition at that point whose mean Kane energy is 1 eV or more lies 0.22 eV higher.", "Some polarisation reaches 1 per μm at 2.78 eV, and at 3.60 eV all of them do, a spread of 0.82 eV. By axis, it is first reached at 2.78 eV along a, 3.60 eV along b and 3.46 eV along c.", "Up to 10 eV, the mean ε₂, smoothed by 0.1 eV, has a peak of 9.6 at 4.7 eV.", "The mean index rises by 0.1383 from 656 to 486 nm, for an Abbe number of 11.3, which doesn't count, since the crystal absorbs at or near those wavelengths.", "Sunlight (AM1.5G) offers 7.6 mA/cm² above the band gap of 2.40 eV, of which a film 500 nm thick on a mirror, with no reflection at its front, absorbs 3.2 by direct transitions. With only the radiative loss of a perfect absorber with that gap, a film's efficiency would be 6.1%.", "Spin–orbit coupling, which is left out, narrows the least direct gap by 0.18 eV, and may move the onsets by as much.", "The remaining notes are on the crystal's structure and ground state.", "The crystal's relaxation began in space group Cmc2_1 with 8 atoms in the primitive cell, and ended within 0.03 Å of the higher symmetry of space group Cmcm.", "Another structure of this formula, one from Alexandria in space group P6_3mc, lies 38 meV per atom below the crystal."]}, "run_times": {"this_property": ["HSE06 single point with band energies (8 atoms, 48 k-points, bands at 1 k-point): 18 s on 16 vCPUs (Intel Xeon).", "r²SCAN+rVV10 single point with independent-particle optics (8 atoms, 120 k-points, 60-point k-mesh for the optics, 89 bands, k·p interpolation between the k-points): 75 s on 4 vCPUs (Intel Xeon).", "r²SCAN+rVV10 single point with independent-particle optics (8 atoms, 120 k-points, 1 k-point for the optics, 25 empty bands): 51 s on 4 vCPUs (Intel Xeon).", "Together these used 13 vCPU-minutes."]}}